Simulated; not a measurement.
{"material": "Al₀.₂₅Ga₀.₇₅N/Al₀.₇₅Ga₀.₂₅N on GaN(0001)", "family": "junctions of wurtzite nitrides and oxides", "design": {"substrate": "GaN", "face": "0001", "first": "Al0.25Ga0.75N", "second": "Al0.75Ga0.25N"}, "junction": "Al₀.₂₅Ga₀.₇₅N/Al₀.₇₅Ga₀.₂₅N on GaN(0001)", "substrate": "GaN", "face": "0001", "method": "VASP. Each layer is strained to the substrate's lattice and relaxed in r²SCAN+rVV10. Its band edges are HSE06's, plus the shift that spin–orbit coupling gives the valence edge in r²SCAN. A superlattice of the two, relaxed in r²SCAN, lines them up. An alloy's conduction edge is the centre of its lowest unfolded valley.", "check_against_measurements": {"summary": "Against ten measured wurtzite junctions, all with GaN or ZnO as one side, changes in the barrier for holes were worse than predicting none. That comes from ScAlN on GaN, which missed a second-hand value (Jin et al., 2020, as quoted by Lonergan et al., 2026) by 0.79 eV. Our DFT code gives the same barrier within 0.01, and the cause is unchecked. Scandium was left out of these rules after that was seen. The other nine missed by 0.07 on average, where their measured barriers average only 0.11 and none is over 0.25, so they miss the bar too. Of four barriers for electrons, two came out at about half the measured value, and one at over twice it. Larger barriers are unchecked, and the gaps weren't scored.", "properties": {"barrier for electrons": {"bar": "missed, with only four measured junctions against the six needed, which were 0.18 eV off on barriers that average 0.33", "least_change_taken_as_resolved": "0.35 eV"}, "barrier for holes": {"bar": "missed, with an error in a change of 0.25 eV, or 0.09 without one junction with scandium, where predicting no change has 0.17 and the bar is half of that", "least_change_taken_as_resolved": "0.35 eV"}}, "failed": {"barrier for holes, counting one junction with scandium, which was then left out of the family": "an error in a change of 0.25 eV, against a bar of 0.09 and 0.17 for predicting no change"}}, "limits": "The atoms are at rest and the interfaces abrupt. Each layer is taken as coherent and uniform, whether or not it could be grown so. This method's gaps are mostly too small, by up to about 0.3 eV in cubic III–V compounds, 0.5 in cubic II–VI ones and 0.9 in ZnO, so it can close a narrow gap that is really open. On this polar face the layers' polarisation gives them fields. The barriers are the steps at the interfaces, without those. An alloy's small cell can split its top valence bands without any strain, which lifts its valence edge. The small cell also mixes the valleys, so the conduction edge can lie 0.3 eV above the cell's lowest level, and is then uncertain by about 0.1. The line-up is the mean over two cuts of the alloy's cell, of which the first is shown.", "definition": "A barrier is the step in energy that a carrier meets in passing from the first layer into the second, as the mean of the superlattice's two interfaces. For electrons it is the second layer's conduction edge less the first's, and for holes the first layer's valence edge less the second's.", "barriers_eV": {"HSE06": {"electrons": 0.635, "holes": 0.226}, "HSE06 with spin–orbit coupling": {"electrons": 0.635, "holes": 0.227}}, "alignment_as_calculated": "of type I, with both carriers in the first layer, though its smaller barrier is near enough to zero for the method's error to change the type", "fields_along_0001_in_the_superlattices_layers_MV_per_cm": [-3.0, 2.8], "first_layer": {"material": "Al0.25Ga0.75N", "cell": "one special quasirandom structure of 32 atoms", "unstrained_a_by_Vegards_law_A": 3.162, "mean_strain_in_plane_percent": 0.63, "strain_along_growth_axis_percent": -0.18, "mean_tensile_stress_in_plane_GPa": 3.1, "mean_bond_lengths_A": {"Al–N": 1.901, "Ga–N": 1.952}, "band_gap_eV": {"HSE06": 3.684, "HSE06 with spin–orbit coupling": 3.683}, "HSE06_valleys_above_conduction_edge_eV": {"Γ": [0.0], "U": [1.89, 1.89, 1.88], "K": [2.65], "M": [2.69, 2.66, 2.66]}, "r2SCAN_splitting_of_top_two_valence_bands_by_strain_and_the_cells_low_symmetry_eV": 0.035, "structure_before_relaxing": {"cell_A": [[6.364, 0.0, 0.0], [-3.182, 5.511, 0.0], [0.0, 0.0, 10.217]], "symbols": ["Al", "N", "Ga", "N", "Ga", "N", "Ga", "N", "Ga", "N", "Al", "N", "Ga", "N", "Ga", "N", "Ga", "N", "Ga", "N", "Al", "N", "Ga", "N", "Ga", "N", "Ga", "N", "Al", "N", "Ga", "N"], "positions_A": [[0.0, 1.837, 1.277], [0.0, 1.837, 3.193], [1.591, 0.919, 3.831], [1.591, 0.919, 0.639], [0.0, 1.837, 6.386], [0.0, 1.837, 8.302], [1.591, 0.919, 8.94], [1.591, 0.919, 5.747], [-1.591, 4.593, 1.277], [-1.591, 4.593, 3.193], [0.0, 3.674, 3.831], [0.0, 3.674, 0.639], [-1.591, 4.593, 6.386], [-1.591, 4.593, 8.302], [0.0, 3.674, 8.94], [0.0, 3.674, 5.747], [3.182, 1.837, 1.277], [3.182, 1.837, 3.193], [4.773, 0.919, 3.831], [4.773, 0.919, 0.639], [3.182, 1.837, 6.386], [3.182, 1.837, 8.302], [4.773, 0.919, 8.94], [4.773, 0.919, 5.747], [1.591, 4.593, 1.277], [1.591, 4.593, 3.193], [3.182, 3.674, 3.831], [3.182, 3.674, 0.639], [1.591, 4.593, 6.386], [1.591, 4.593, 8.302], [3.182, 3.674, 8.94], [3.182, 3.674, 5.747]]}, "structure_after_relaxing": {"cell_A": [[6.364, 0.0, 0.0], [-3.182, 5.511, 0.0], [0.0, 0.0, 10.238]], "symbols": ["Al", "N", "Ga", "N", "Ga", "N", "Ga", "N", "Ga", "N", "Al", "N", "Ga", "N", "Ga", "N", "Ga", "N", "Ga", "N", "Al", "N", "Ga", "N", "Ga", "N", "Ga", "N", "Al", "N", "Ga", "N"], "positions_A": [[-0.002, 1.839, 1.278], [-0.004, 1.877, 3.183], [1.586, 0.923, 3.83], [1.555, 0.938, 0.673], [0.0, 1.843, 6.38], [-0.0, 1.839, 8.323], [1.593, 0.923, 8.95], [1.625, 0.94, 5.781], [-1.59, 4.59, 1.278], [-1.56, 4.571, 3.239], [0.001, 3.669, 3.828], [0.002, 3.634, 0.667], [-1.582, 4.59, 6.378], [-1.586, 4.593, 8.329], [0.007, 3.675, 8.951], [0.037, 3.692, 5.725], [3.183, 1.837, 1.269], [3.184, 1.839, 3.212], [4.776, 0.92, 3.839], [4.809, 0.936, 0.664], [3.184, 1.836, 6.385], [3.182, 1.833, 8.281], [4.771, 0.915, 8.94], [4.74, 0.9, 5.8], [1.589, 4.593, 1.28], [1.558, 4.574, 3.233], [3.179, 3.674, 3.85], [3.179, 3.676, 0.641], [1.586, 4.591, 6.372], [1.585, 4.593, 8.271], [3.175, 3.673, 8.927], [3.148, 3.654, 5.81]]}}, "second_layer": {"material": "Al0.75Ga0.25N", "cell": "one special quasirandom structure of 32 atoms", "unstrained_a_by_Vegards_law_A": 3.122, "mean_strain_in_plane_percent": 1.92, "strain_along_growth_axis_percent": -0.91, "mean_tensile_stress_in_plane_GPa": 8.8, "mean_bond_lengths_A": {"Al–N": 1.91, "Ga–N": 1.961}, "band_gap_eV": {"HSE06": 4.545, "HSE06 with spin–orbit coupling": 4.544}, "HSE06_valleys_above_conduction_edge_eV": {"Γ": [0.0], "U": [1.35, 1.35, 1.35], "K": [1.8], "M": [1.9, 1.92, 1.9]}, "r2SCAN_splitting_of_top_two_valence_bands_by_strain_and_the_cells_low_symmetry_eV": 0.31, "structure_before_relaxing": {"cell_A": [[6.364, 0.0, 0.0], [-3.182, 5.511, 0.0], [0.0, 0.0, 9.932]], "symbols": ["Al", "N", "Al", "N", "Al", "N", "Ga", "N", "Al", "N", "Ga", "N", "Al", "N", "Al", "N", "Al", "N", "Al", "N", "Al", "N", "Ga", "N", "Al", "N", "Al", "N", "Ga", "N", "Al", "N"], "positions_A": [[0.0, 1.837, 1.241], [0.0, 1.837, 3.104], [1.591, 0.919, 3.724], [1.591, 0.919, 0.621], [0.0, 1.837, 6.207], [0.0, 1.837, 8.07], [1.591, 0.919, 8.69], [1.591, 0.919, 5.587], [-1.591, 4.593, 1.241], [-1.591, 4.593, 3.104], [0.0, 3.674, 3.724], [0.0, 3.674, 0.621], [-1.591, 4.593, 6.207], [-1.591, 4.593, 8.07], [0.0, 3.674, 8.69], [0.0, 3.674, 5.587], [3.182, 1.837, 1.241], [3.182, 1.837, 3.104], [4.773, 0.919, 3.724], [4.773, 0.919, 0.621], [3.182, 1.837, 6.207], [3.182, 1.837, 8.07], [4.773, 0.919, 8.69], [4.773, 0.919, 5.587], [1.591, 4.593, 1.241], [1.591, 4.593, 3.104], [3.182, 3.674, 3.724], [3.182, 3.674, 0.621], [1.591, 4.593, 6.207], [1.591, 4.593, 8.07], [3.182, 3.674, 8.69], [3.182, 3.674, 5.587]]}, "structure_after_relaxing": {"cell_A": [[6.364, 0.0, 0.0], [-3.182, 5.511, 0.0], [0.0, 0.0, 9.955]], "symbols": ["Al", "N", "Al", "N", "Al", "N", "Ga", "N", "Al", "N", "Ga", "N", "Al", "N", "Al", "N", "Al", "N", "Al", "N", "Al", "N", "Ga", "N", "Al", "N", "Al", "N", "Ga", "N", "Al", "N"], "positions_A": [[0.001, 1.839, 1.231], [0.003, 1.797, 3.124], [1.591, 0.916, 3.706], [1.594, 0.921, 0.696], [0.0, 1.833, 6.184], [-0.001, 1.875, 8.082], [1.593, 0.921, 8.687], [1.591, 0.914, 5.62], [-1.593, 4.59, 1.22], [-1.627, 4.614, 3.115], [-0.002, 3.675, 3.7], [-0.003, 3.672, 0.652], [-1.596, 4.593, 6.197], [-1.594, 4.553, 8.104], [-0.006, 3.672, 8.695], [-0.035, 3.657, 5.651], [3.18, 1.842, 1.242], [3.179, 1.838, 3.145], [4.773, 0.919, 3.694], [4.77, 0.923, 0.706], [3.183, 1.839, 6.17], [3.182, 1.88, 8.071], [4.77, 0.928, 8.699], [4.774, 0.955, 5.598], [1.593, 4.588, 1.216], [1.626, 4.609, 3.118], [3.184, 3.674, 3.698], [3.185, 3.668, 0.65], [1.598, 4.593, 6.197], [1.593, 4.555, 8.16], [3.187, 3.671, 8.699], [3.219, 3.657, 5.595]]}}, "superlattice_before_relaxing": {"cell_A": [[6.364, 0.0, 0.0], [-3.182, 5.511, 0.0], [0.0, 0.0, 30.289]], "symbols": ["Al", "N", "Ga", "N", "Ga", "N", "Ga", "N", "Ga", "N", "Al", "N", "Ga", "N", "Ga", "N", "Ga", "N", "Ga", "N", "Al", "N", "Ga", "N", "Ga", "N", "Ga", "N", "Al", "N", "Ga", "N", "Al", "N", "Ga", "N", "Ga", "N", "Al", "N", "Ga", "N", "Ga", "N", "Ga", "N", "Ga", "N", "Al", "N", "Al", "N", "Al", "N", "Ga", "N", "Al", "N", "Ga", "N", "Al", "N", "Al", "N", "Al", "N", "Al", "N", "Al", "N", "Ga", "N", "Al", "N", "Al", "N", "Ga", "N", "Al", "N", "Al", "N", "Al", "N", "Al", "N", "Ga", "N", "Al", "N", "Al", "N", "Al", "N", "Al", "N"], "positions_A": [[-0.002, 1.839, 1.278], [-0.004, 1.877, 3.183], [1.586, 0.923, 3.83], [1.555, 0.938, 0.673], [0.0, 1.843, 6.38], [-0.0, 1.839, 8.323], [1.593, 0.923, 8.95], [1.625, 0.94, 5.781], [-1.59, 4.59, 1.278], [-1.56, 4.571, 3.239], [0.001, 3.669, 3.828], [0.002, 3.634, 0.667], [-1.582, 4.59, 6.378], [-1.586, 4.593, 8.329], [0.007, 3.675, 8.951], [0.037, 3.692, 5.725], [3.183, 1.837, 1.269], [3.184, 1.839, 3.212], [4.776, 0.92, 3.839], [4.809, 0.936, 0.664], [3.184, 1.836, 6.385], [3.182, 1.833, 8.281], [4.771, 0.915, 8.94], [4.74, 0.9, 5.8], [1.589, 4.593, 1.28], [1.558, 4.574, 3.233], [3.179, 3.674, 3.85], [3.179, 3.676, 0.641], [1.586, 4.591, 6.372], [1.585, 4.593, 8.271], [3.175, 3.673, 8.927], [3.148, 3.654, 5.81], [-0.002, 1.839, 11.515], [-0.004, 1.877, 13.421], [1.586, 0.923, 14.068], [1.555, 0.938, 10.91], [-1.59, 4.59, 11.516], [-1.56, 4.571, 13.477], [0.001, 3.669, 14.066], [0.002, 3.634, 10.905], [3.183, 1.837, 11.507], [3.184, 1.839, 13.45], [4.776, 0.92, 14.077], [4.809, 0.936, 10.902], [1.589, 4.593, 11.518], [1.558, 4.574, 13.471], [3.179, 3.674, 14.088], [3.179, 3.676, 10.879], [0.001, 1.839, 16.588], [0.003, 1.797, 18.481], [1.591, 0.916, 19.063], [1.594, 0.921, 16.053], [0.0, 1.833, 21.541], [-0.001, 1.875, 23.438], [1.593, 0.921, 24.044], [1.591, 0.914, 20.977], [-1.593, 4.59, 16.577], [-1.627, 4.614, 18.472], [-0.002, 3.675, 19.057], [-0.003, 3.672, 16.009], [-1.596, 4.593, 21.553], [-1.594, 4.553, 23.461], [-0.006, 3.672, 24.052], [-0.035, 3.657, 21.008], [3.18, 1.842, 16.599], [3.179, 1.838, 18.502], [4.773, 0.919, 19.051], [4.77, 0.923, 16.063], [3.183, 1.839, 21.527], [3.182, 1.88, 23.427], [4.77, 0.928, 24.056], [4.774, 0.955, 20.955], [1.593, 4.588, 16.573], [1.626, 4.609, 18.475], [3.184, 3.674, 19.055], [3.185, 3.668, 16.007], [1.598, 4.593, 21.554], [1.593, 4.555, 23.516], [3.187, 3.671, 24.056], [3.219, 3.657, 20.952], [0.001, 1.839, 26.543], [0.003, 1.797, 28.436], [1.591, 0.916, 29.018], [1.594, 0.921, 26.007], [-1.593, 4.59, 26.531], [-1.627, 4.614, 28.427], [-0.002, 3.675, 29.012], [-0.003, 3.672, 25.964], [3.18, 1.842, 26.553], [3.179, 1.838, 28.456], [4.773, 0.919, 29.006], [4.77, 0.923, 26.017], [1.593, 4.588, 26.527], [1.626, 4.609, 28.429], [3.184, 3.674, 29.01], [3.185, 3.668, 25.961]]}, "superlattice_after_relaxing": {"cell_A": [[6.364, 0.0, 0.0], [-3.182, 5.511, 0.0], [0.0, 0.0, 30.289]], "symbols": ["Al", "N", "Ga", "N", "Ga", "N", "Ga", "N", "Ga", "N", "Al", "N", "Ga", "N", "Ga", "N", "Ga", "N", "Ga", "N", "Al", "N", "Ga", "N", "Ga", "N", "Ga", "N", "Al", "N", "Ga", "N", "Al", "N", "Ga", "N", "Ga", "N", "Al", "N", "Ga", "N", "Ga", "N", "Ga", "N", "Ga", "N", "Al", "N", "Al", "N", "Al", "N", "Ga", "N", "Al", "N", "Ga", "N", "Al", "N", "Al", "N", "Al", "N", "Al", "N", "Al", "N", "Ga", "N", "Al", "N", "Al", "N", "Ga", "N", "Al", "N", "Al", "N", "Al", "N", "Al", "N", "Ga", "N", "Al", "N", "Al", "N", "Al", "N", "Al", "N"], "positions_A": [[-0.002, 1.832, 1.269], [-0.003, 1.873, 3.18], [1.587, 0.924, 3.821], [1.552, 0.936, 0.642], [0.0, 1.843, 6.369], [0.001, 1.84, 8.321], [1.594, 0.923, 8.943], [1.627, 0.941, 5.779], [-1.596, 4.595, 1.277], [-1.562, 4.572, 3.241], [0.002, 3.668, 3.815], [-0.001, 3.634, 0.695], [-1.581, 4.59, 6.367], [-1.585, 4.594, 8.327], [0.008, 3.675, 8.944], [0.038, 3.692, 5.72], [3.183, 1.836, 1.246], [3.184, 1.838, 3.201], [4.775, 0.92, 3.83], [4.811, 0.937, 0.637], [3.185, 1.836, 6.379], [3.183, 1.834, 8.281], [4.772, 0.915, 8.932], [4.739, 0.9, 5.799], [1.594, 4.597, 1.272], [1.56, 4.575, 3.232], [3.178, 3.672, 3.842], [3.182, 3.679, 0.621], [1.586, 4.591, 6.363], [1.586, 4.593, 8.269], [3.176, 3.674, 8.92], [3.148, 3.652, 5.81], [-0.0, 1.84, 11.511], [-0.001, 1.88, 13.422], [1.585, 0.923, 14.069], [1.555, 0.939, 10.911], [-1.587, 4.591, 11.511], [-1.555, 4.572, 13.478], [-0.0, 3.668, 14.074], [0.003, 3.634, 10.905], [3.184, 1.836, 11.503], [3.183, 1.838, 13.455], [4.779, 0.923, 14.073], [4.81, 0.935, 10.904], [1.588, 4.592, 11.518], [1.555, 4.573, 13.482], [3.182, 3.675, 14.082], [3.179, 3.677, 10.882], [0.001, 1.838, 16.582], [0.002, 1.797, 18.473], [1.591, 0.916, 19.066], [1.59, 0.921, 16.033], [0.001, 1.832, 21.551], [-0.001, 1.875, 23.443], [1.593, 0.92, 24.057], [1.59, 0.915, 20.975], [-1.588, 4.593, 16.574], [-1.623, 4.615, 18.465], [-0.003, 3.674, 19.065], [-0.0, 3.67, 15.987], [-1.597, 4.593, 21.559], [-1.595, 4.553, 23.463], [-0.007, 3.672, 24.063], [-0.035, 3.656, 21.01], [3.18, 1.835, 16.595], [3.179, 1.834, 18.494], [4.773, 0.92, 19.057], [4.773, 0.921, 16.038], [3.182, 1.84, 21.534], [3.181, 1.881, 23.43], [4.769, 0.928, 24.066], [4.774, 0.956, 20.956], [1.588, 4.591, 16.578], [1.622, 4.612, 18.473], [3.185, 3.674, 19.051], [3.181, 3.671, 16.043], [1.599, 4.592, 21.563], [1.593, 4.553, 23.521], [3.187, 3.67, 24.068], [3.219, 3.657, 20.946], [-0.001, 1.84, 26.553], [0.0, 1.798, 28.438], [1.586, 0.919, 29.028], [1.593, 0.92, 26.015], [-1.593, 4.589, 26.548], [-1.625, 4.612, 28.44], [-0.001, 3.672, 29.035], [-0.004, 3.672, 25.969], [3.18, 1.841, 26.569], [3.18, 1.837, 28.468], [4.776, 0.918, 29.024], [4.768, 0.923, 26.022], [1.591, 4.588, 26.541], [1.624, 4.611, 28.436], [3.181, 3.676, 29.021], [3.184, 3.668, 25.969]]}, "run_times": ["r²SCAN+rVV10 relaxation of a strained layer in VASP, 2 runs (32 atoms): 1,285 to 1,405 s each on 16 vCPUs (AMD EPYC).", "r²SCAN and HSE06 levels of a strained layer in VASP, 2 runs (32 atoms): 1,510 to 2,444 s each on 16 vCPUs (AMD EPYC).", "r²SCAN levels of a strained layer, without and with spin–orbit coupling, in VASP, 2 runs (32 atoms): 875 to 894 s each on 16 vCPUs (AMD EPYC, Intel Xeon).", "r²SCAN relaxation of the superlattice in VASP, 2 runs (96 atoms): 1,231 to 3,656 s each on 60 vCPUs (Intel Xeon)."]}